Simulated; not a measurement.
{"formula": "V9GaGe2", "space_group": "Pmmm", "property": "orbital make-up of the electronic states", "method": {"name": "r²SCAN, with Löwdin's projections of the states", "program": "our DFT code", "known_error": "In our tests on 61 crystals, our DFT code and VASP agreed within 0.05 eV on a centre and 1 point on a share nine times in ten, but another choice of orbitals often changes a share by 10 to 60% of itself, and typically moves a centre by 0.1 eV, or by 0.3 for an early metal's d and 0.7 for a metal's p."}, "notes": ["Our DFT code projects the states on free atoms' orbitals, made orthogonal by Löwdin's method, and our own script averages over energy, so counts and shares are approximate.", "A shell's centre is the mean energy of the middle 80% of its filled states, over all its element's atoms, and its marks are the means around their 10% and 90% points. Its count includes its share of the bonds, so a formally empty shell has one too.", "Energies are from the Fermi level, and states are counted down to −17 eV. A shell may have gaps between its marks, so its centre is a mean and needn't be a level. Weight in a distant band can pull a mark far out, and the centre too.", "Densities of states are of both spins, and are converged to about 5%, except beside narrow peaks and in dips. Those at the Fermi level are averaged over about 0.1 eV, so beside a steep edge they take in its tail.", "The rest of the states lies in shells that aren't named, such as most elements' outer s, or in no orbital, as between the atoms. Most metals' empty p shells aren't projected on, so their neighbours' counts and shares take in part of that weight.", "The remaining notes are on the crystal's structure and ground state.", "r²SCAN can give a metal moments that are too large, or that the real one lacks, and can choose the wrong order."], "caution": "The crystal's structure or ground state is in some doubt; see the notes after the results.", "structure": {"cell": {"a": 4.758, "b": 4.758, "c": 14.248}, "sites": [["V", "2i", 0.2461, 0, 0], ["V", "2n", 0, 0.2473, 0.5], ["V", "2t", 0.5, 0.5, 0.0839], ["V", "2t", 0.5, 0.5, 0.2497], ["V", "2t", 0.5, 0.5, 0.4166], ["V", "4u", 0, 0.2473, 0.1646], ["V", "4w", 0.2498, 0, 0.3326], ["Ga", "2r", 0, 0.5, 0.3324], ["Ge", "1d", 0.5, 0, 0.5], ["Ge", "1e", 0, 0.5, 0], ["Ge", "2s", 0.5, 0, 0.1656]], "relaxed_in": "r²SCAN", "starting_structure": "a calculated one from the Materials Project"}, "values": {"filled_shells": {"V 3d": {"electrons_per_atom": 4.0, "centre_eV": -1.51, "lower_mark_eV": -3.7, "upper_mark_eV": -0.3}, "Ga 4s": {"electrons_per_atom": 1.2, "centre_eV": -7.36, "lower_mark_eV": -7.9, "upper_mark_eV": -4.4}, "Ga 4p": {"electrons_per_atom": 2.8, "centre_eV": -2.82, "lower_mark_eV": -4.9, "upper_mark_eV": -0.9}, "Ge 4s": {"electrons_per_atom": 1.3, "centre_eV": -9.64, "lower_mark_eV": -10.3, "upper_mark_eV": -6.8}, "Ge 4p": {"electrons_per_atom": 3.3, "centre_eV": -3.64, "lower_mark_eV": -5.1, "upper_mark_eV": -1.5}}, "states_at_the_fermi_level_per_eV_per_atom": 1.24, "mean_states_per_eV_per_atom_in_ranges_from_the_fermi_level": {"−1.5 to 0 eV": 1.12, "−0.3 to 0 eV": 1.35, "0 to 0.3 eV": 1.01, "0 to 1.5 eV": 0.68}, "shares_at_the_fermi_level_percent": {"V 3d": 88, "Ge 4p": 2, "Ga 4p": 2, "the rest": 8}, "states_at_the_fermi_level_per_eV_per_atom_of_its_element": {"V 3d": 1.45, "Ga 4s": 0.021, "Ga 4p": 0.3, "Ge 4s": 0.018, "Ge 4p": 0.18}}, "ground_state": {"method": "r²SCAN", "program": "our DFT code", "energy_above_hull_meV_per_atom": 17, "magnetic_order": "antiferromagnetic", "kind_of_order_is_decided_in_this_method": false}, "notes_on_the_results": {"notes": ["Within 1.5 eV of the Fermi level the density of states, per eV and atom and averaged over about 0.1 eV, is highest (1.40) at −0.10 eV. It stays above half of that from −2.38 to +0.28 eV, which reaches beyond those 1.5 eV. Within 1.5 eV of the Fermi level it is lowest (0.41) at +0.50 eV.", "The remaining notes are on the crystal's structure and ground state.", "The magnetic order is undecided, since the lowest states are too close to rank with confidence.", "In its magnetic order, a distortion shifts atoms by up to 0.01 Å, which is averaged out in the structure that is given."]}, "run_times": {"this_property": ["Our DFT code, r²SCAN single point with density of states (48 atoms, 108 k-points, 500-point k-mesh for the density of states, spin-polarised): 12 min on 16 vCPUs (AMD EPYC)."]}}